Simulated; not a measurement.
{"formula": "C13H8Cu2N3O4", "space_group": "Cc", "property": "band gap and magnetic moments under pressure", "method": {"name": "r²SCAN+rVV10, from cells of slightly less and more volume with the shape and atoms relaxed, at 0 K", "program": "dft", "known_error": "In our tests of r²SCAN on nine mostly stiff crystals without moments, the gap's dE/d ln V was on average 1.0 eV from the measured one and its dE/dP 7 meV per GPa, though a soft crystal's error per GPa can be many times that, and those tests say nothing of a magnet's slopes."}, "notes": ["The remaining notes are on the crystal's structure and ground state.", "r²SCAN binds monovalent Cu in oxides too weakly against divalent Cu and the metal, by about 0.1 eV for each Cu atom in our test against measurement. So it makes Cu₂O unstable against CuO and Cu, though the real one is stable.", "Without a U, the gap in r²SCAN+rVV10 of a compound with moments on an open d shell can be several times too narrow.", "r²SCAN+rVV10 can choose the wrong magnetic order, or give one to a crystal that really has none."], "caution": "The crystal's structure or ground state is in some doubt; see the notes after the results.", "structure": {"cell": {"a": 4.783, "b": 25.173, "c": 10.656, "beta": 95.97}, "sites": [["Cu", "4a", 0, 0.1131, 0], ["Cu", "4a", 0.0248, 0.131, 0.535], ["C", "4a", 0.046, 0.1895, 0.2112], ["C", "4a", 0.1079, 0.4353, 0.3077], ["C", "4a", 0.1103, 0.4763, 0.7248], ["C", "4a", 0.1331, 0.236, 0.2731], ["C", "4a", 0.1423, 0.3716, 0.0112], ["C", "4a", 0.3355, 0.2675, 0.225], ["C", "4a", 0.351, 0.2034, 0.0601], ["C", "4a", 0.3547, 0.4671, 0.8041], ["C", "4a", 0.4343, 0.3188, 0.2868], ["C", "4a", 0.4485, 0.2501, 0.1169], ["C", "4a", 0.4621, 0.4929, 0.3837], ["C", "4a", 0.4847, 0.026, 0.7279], ["C", "4a", 0.4878, 0.067, 0.1388], ["O", "4a", 0.1093, 0.1536, 0.7368], ["O", "4a", 0.1387, 0.3951, 0.6139], ["O", "4a", 0.2301, 0.0606, 0.0981], ["O", "4a", 0.3297, 0.33, 0.3887], ["N", "4a", 0.1516, 0.174, 0.106], ["N", "4a", 0.3432, 0.4446, 0.3847], ["N", "4a", 0.3976, 0.1276, 0.507], ["H", "4a", 0.016, 0.3961, 0.3109], ["H", "4a", 0.0405, 0.2477, 0.3571], ["H", "4a", 0.1146, 0.2276, 0.579], ["H", "4a", 0.1486, 0.0012, 0.9486], ["H", "4a", 0.2931, 0.035, 0.6684], ["H", "4a", 0.437, 0.1881, 0.9773], ["H", "4a", 0.3853, 0.3357, 0.744], ["H", "4a", 0.4602, 0.4291, 0.8044]], "relaxed_in": "r²SCAN+rVV10", "starting_structure": "a measured one from the Crystallography Open Database"}, "values": {"gap_slope_with_pressure_meV_per_GPa": null, "gap_slope_with_log_volume_eV": null, "least_direct_gap_slope_with_log_volume_eV": null, "log_moment_slope_with_log_volume": null, "hydrostatic_bulk_modulus_GPa": null}, "ground_state": {"method": "r²SCAN+rVV10", "program": "dft", "energy_above_hull_meV_per_atom": 252, "band_gap_eV": 1.32, "magnetic_order": "antiferromagnetic", "kind_of_order_is_decided_in_this_method": false}, "notes_on_the_results": {"notes": ["Under pressure the structure rearranges, with atoms moving by up to 0.13 Å, so the numbers that follow may be far off, and don't count as results. With 2% less and more volume (steps of 0.02 in ln V), and the shape and atoms relaxed, in the same magnetic order, the pressure changes by +0.58 and −0.51 GPa, which is a bulk modulus of 27.3 GPa. Each 1% of volume changes a by 0.16%, b by 0.03% and c by 0.93%, and the angles too. The r²SCAN+rVV10 gap changes by +27 meV when squeezed and by −27 meV when stretched, so dE/d ln V is −1.37 eV and dE/dP is 50.2 meV per GPa. The least direct gap changes by +31 meV when squeezed and by −32 meV when stretched, so its dE/d ln V is −1.57 eV and its dE/dP is 57.7 meV per GPa. The moments are too weak for a slope, at 0.040 μB per atom. From the squeezed cell to the stretched one, the integral of the spin density's size is 0.040, 0.040 and 0.040 μB per atom.", "The remaining notes are on the crystal's structure and ground state.", "The magnetic order is undecided, since the lowest states are too close to rank with confidence."]}, "run_times": {"this_property": ["r²SCAN+rVV10 relaxation in a fixed cell, 9 runs (60 atoms, 81 k-points, spin-polarised): from 3.4 min (2 steps) to 24 min (8 steps) on 16 vCPUs, summing to 74 min.", "r²SCAN+rVV10 single point with band energies, 3 runs (60 atoms, 81 k-points, bands at 38 k-points, spin-polarised): 2.5 to 2.8 min each on 16 vCPUs (AMD EPYC), summing to 8.0 min.", "Together these used 22 vCPU-hours."]}}